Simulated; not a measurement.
{"formula": "NiGeSe3", "space_group": "C2/m", "property": "electronic permittivity and Born charges", "method": {"name": "HSE06 perturbation theory, with the ions held, on the structure from r²SCAN+rVV10", "program": "dft", "known_error": "In our tests of HSE06 on 19 crystals without moments, the electronic permittivity was typically 2% from the measured one, and at worst 35% too low."}, "notes": ["The indices and the reflectance, at normal incidence, hold well below the gap and above the vibrations, and the polarisability is by Clausius and Mossotti's relation. A single permittivity is a mean over directions, and the single index and the reflectance follow from the mean electronic permittivity. The principal indices are listed lowest first, and the birefringence is their spread.", "Tensors have x along a and y in the plane of a and b, and a Born tensor is that of the atom at its site's listed position, with a row for each direction of the field. An element's sites are numbered in the structure's order.", "The structure's stability wasn't tested in HSE06."], "caution": "Some of these results are doubtful; see the notes after them.", "values": {"electronic_permittivity": 7.94, "refractive_index": 2.82, "principal_refractive_indices": [2.623, 2.68, 3.126], "birefringence": 0.503, "reflectance_below_the_gap": 0.227, "electronic_polarisability_Å3_per_formula_unit": 19.4, "electronic_permittivity_tensor": [[6.89, 0, 0.05], [0, 9.77, 0], [0.05, 0, 7.17]], "born_charges_e": [{"site": "Ni", "mean": 0.48, "tensor": [[-0.06, 0, -0.1], [0, 1.62, 0], [0.03, 0, -0.13]]}, {"site": "Ge", "mean": 2.37, "tensor": [[2.08, 0, -0.16], [0, 2.69, 0], [-0.14, 0, 2.34]]}, {"site": "Se1", "mean": -1.32, "tensor": [[-0.5, 0, -0.14], [0, -2.34, 0], [-0.16, 0, -1.14]]}, {"site": "Se2", "mean": -0.8, "tensor": [[-0.56, 0, 0.56], [0, -1.1, 0], [0.45, 0, -0.73]]}, {"site": "Se3", "mean": -0.72, "tensor": [[-0.96, 0, -0.16], [0, -0.87, 0], [-0.18, 0, -0.34]]}]}, "structure": {"cell": {"a": 14.774, "b": 3.513, "c": 9.271, "beta": 104.78}, "sites": [["Ni", "4i", 0.1194, 0, 0.4676], ["Ge", "4i", 0.4133, 0, 0.2017], ["Se", "4i", 0.1303, 0, 0.9699], ["Se", "4i", 0.3159, 0, 0.3728], ["Se", "4i", 0.4204, 0, 0.7003]], "relaxed_in": "r²SCAN+rVV10", "starting_structure": "a calculated one from the Alexandria database"}, "ground_state": {"method": "r²SCAN+rVV10", "program": "dft", "energy_above_hull_meV_per_atom": 49, "magnetic_order": "none"}, "notes_on_the_results": {"notes": ["Those differ slightly, which adds to the error of any difference between the runs, and can by itself fail a check.", "The field's first k-mesh was too coarse, so HSE06's response is from a finer one.", "Where the gap without exact exchange is narrow or closed, as it is here, HSE06's electronic permittivity can be far off.", "The remaining notes are on the crystal's structure and ground state.", "The crystal's relaxation moved far from the starting structure.", "At its size, the gap in r²SCAN+rVV10 is typically 20 to 40% too narrow, by our tests, and can be under half the real one."]}, "run_times": {"this_property": ["HSE06 single point (10 atoms, 36 k-points): 25 s on 16 vCPUs (Intel Xeon).", "HSE06 DFPT permittivity and Born charges with their ground state (10 atoms, 36 k-points): 41 min on 16 vCPUs (Intel Xeon).", "r²SCAN DFPT permittivity and Born charges with their ground state (10 atoms, 36 k-points): 62 s on 16 vCPUs (AMD EPYC).", "r²SCAN DFPT permittivity and Born charges with their ground state (10 atoms, 120 k-points, further k-points of its own for the field's response): 87 s on 16 vCPUs (AMD EPYC).", "HSE06 DFPT permittivity and Born charges with their ground state (10 atoms, 144 k-points, further k-points of its own for the field's response): 9.3 min on 32 vCPUs (Intel Xeon).", "Together these used 17 vCPU-hours."]}}